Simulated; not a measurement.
{"formula": "CuIn2S4", "space_group": "Imma", "property": "electric field gradients and quadrupole couplings", "method": {"name": "r²SCAN", "program": "dft", "known_error": "In our tests on 74 crystals, none a known magnet or with a U, 83 quadrupole couplings lay typically 10% from the measured ones, but small ones can be far off, and in four salts with nearly degenerate d orbitals Fe's Mössbauer splittings were mostly 1.6 to 3 times too large."}, "notes": ["The gradients are for atoms at rest. Vzz is the tensor's principal value of largest size. A coupling is the size of eQVzz/h, for the isotope's tabulated quadrupole moment Q (Stone, IAEA, INDC(NDS)-0833, 2021). A site's number counts its element's sites in the structure's order.", "Spin–orbit coupling is left out, which can move the gradients at and beside In. In our tests it moved some heavy elements' by next to nothing, and Bi's in Bi₂Se₃ by over half.", "The remaining notes are on the crystal's structure and ground state.", "r²SCAN can choose the wrong magnetic order, or give one to a crystal that really has none."], "caution": "Some of these results are doubtful; see the notes after them.", "structure": {"cell": {"a": 7.135, "b": 7.363, "c": 11.407}, "sites": [["Cu", "4c", 0.25, 0.25, 0.25], ["In", "4a", 0, 0, 0], ["In", "4e", 0, 0.25, 0.6467], ["S", "8h", 0, 0.0397, 0.2356], ["S", "8i", 0.2498, 0.25, 0.0036]], "relaxed_in": "r²SCAN", "starting_structure": "a calculated one from the Alexandria database"}, "values": {"sites": {"Cu": {"Vzz_1e21_V_per_m2": -8.67, "asymmetry": 0.02, "Vzz_axis": "at 88° to its shortest bond (to S)", "isotope": "63Cu", "quadrupole_coupling_size_MHz": 46.1, "highest_NQR_line_MHz": 23.1}, "In1": {"Vzz_1e21_V_per_m2": 9.3, "asymmetry": 0.07, "isotope": "115In", "quadrupole_coupling_size_MHz": 174, "highest_NQR_line_MHz": 28.9}, "In2": {"Vzz_1e21_V_per_m2": -2.59, "asymmetry": 0.71, "isotope": "115In", "quadrupole_coupling_size_MHz": 48.4, "highest_NQR_line_MHz": 7.73}, "S1": {"Vzz_1e21_V_per_m2": 7.12, "asymmetry": 0.46, "isotope": "33S", "quadrupole_coupling_size_MHz": 12.0, "highest_NQR_line_MHz": 6.18}, "S2": {"Vzz_1e21_V_per_m2": 7.57, "asymmetry": 0.81, "isotope": "33S", "quadrupole_coupling_size_MHz": 12.7, "highest_NQR_line_MHz": 7.01}}}, "ground_state": {"method": "r²SCAN", "program": "dft", "energy_above_hull_meV_per_atom": 80, "magnetic_order": "antiferromagnetic"}, "notes_on_the_results": {"notes": ["Among the atoms of Cu, Vzz lies along 2 different directions.", "By Löwdin's projections, Cu's d orbitals hold 9.55 electrons, and dxy + dx²−y² − (dxz + dyz)/2 − dz² is −0.36, with z along the axis of Vzz. These counts move charge from anions to cations, so they compare only between sites with like neighbours, and to about 0.03 electron. A positive imbalance makes Vzz more positive, but uneven p orbitals, which aren't counted, often outweigh it.", "The gradients are those of the magnetic state, whose order, uneven filling of the orbitals or slight distortion can give a site a gradient or an asymmetry that the structure's symmetry forbids. Where it makes a site's atoms differ, the largest is given. Vzz runs from −2.59 to −2.28 at In2 and from −6.97 to +7.12 at S1. An NQR line leaves out the hyperfine field of that order, which would split it.", "Where the asymmetry is near 1, Vzz's sign and axis say little.", "The remaining notes are on the crystal's structure and ground state.", "Another structure of this formula, one from the Materials Project in space group Fd-3m, lies 14 meV per atom below the crystal.", "In its magnetic order, a distortion shifts atoms by up to 0.06 Å, which is averaged out in the structure that is given.", "Without a U, the gap in r²SCAN of a compound with moments on an open d shell can be several times too narrow."]}, "run_times": {"this_property": ["r²SCAN single point with electric field gradients (28 atoms, 192 k-points, spin-polarised): 9.0 min on 16 vCPUs (Intel Xeon).", "r²SCAN single point (28 atoms, 192 k-points, spin-polarised): 7.4 min on 16 vCPUs (Intel Xeon).", "Together these used 4.4 vCPU-hours."]}}